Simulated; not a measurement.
{"formula": "VRu", "space_group": "Pm-3m", "property": "phonon-limited electrical resistivity", "method": {"name": "An attempt at harmonic phonons and their coupling to each spin's electrons by linear response in PBEsol, without spin–orbit coupling", "program": "dft", "known_error": "It leaves out magnons and disorder of the spins, and in our tests it gave 0.24 to 0.79 times the measured resistivities of seven magnets that are ordered at 300 K, and Fe's current a polarisation of 21%, against 77% measured in a film (arXiv:2412.20531)."}, "notes": ["It's in PBEsol since the DFT code's linear response in r²SCAN doesn't take magnets.", "The remaining notes are on the crystal's structure and ground state.", "A real form can lie above another if it is made at high pressure or temperature. DFT can also misrank two forms, as r²SCAN puts rutile above anatase, and hcp Co above bcc.", "r²SCAN can give a metal moments that are too large, or that the real one lacks, and can choose the wrong order."], "values": {"resistivity_300K_microohm_cm": null}, "structure": {"cell": {"a": 2.997}, "sites": [["V", "1a", 0, 0, 0], ["Ru", "1b", 0.5, 0.5, 0.5]], "relaxed_in": "r²SCAN", "starting_structure": "a calculated one from the Materials Project"}, "ground_state": {"method": "r²SCAN", "program": "dft", "energy_above_hull_meV_per_atom": 16, "magnetic_order": "ferromagnetic"}, "notes_on_the_results": {"notes": ["No value is given. PBEsol loses its moments, so the response would be of another state than the ground state's.", "The remaining notes are on the crystal's structure and ground state.", "Another structure of this formula, one from OQMD in space group Pmma, lies 6 meV per atom below the crystal."]}, "run_times": {"this_property": ["PBEsol single point (2 atoms, 500 k-points, spin-polarised): 4 s on 4 vCPUs (AMD EPYC).", "PBEsol relaxation, 3 runs (2 atoms): from 14 s (8,788 k-points, 4 steps) to 35 s (3,456 k-points, spin-polarised, 5 steps) on 4 vCPUs (AMD EPYC), summing to 76 s.", "Together these used 5.3 vCPU-minutes."]}}